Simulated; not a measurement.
{"formula": "Cs2KThAt6", "space_group": "P4/mmm", "property": "electric field gradients and quadrupole couplings", "method": {"name": "r²SCAN+rVV10", "program": "dft", "known_error": "In our tests on 74 crystals, none a known magnet or with a U, 83 quadrupole couplings lay typically 10% from the measured ones, but small ones can be far off, and in four salts with nearly degenerate d orbitals Fe's Mössbauer splittings were mostly 1.6 to 3 times too large."}, "notes": ["The gradients are for atoms at rest. Vzz is the tensor's principal value of largest size. A coupling is the size of eQVzz/h, for the isotope's tabulated quadrupole moment Q (Stone, IAEA, INDC(NDS)-0833, 2021). A site's number counts its element's sites in the structure's order.", "Spin–orbit coupling is left out, which can move the gradients at and beside Th and At. In our tests it moved some heavy elements' by next to nothing, and Bi's in Bi₂Se₃ by over half.", "The gradients are those of the magnetic state, whose order, uneven filling of the orbitals or slight distortion can give a site a gradient or an asymmetry that the structure's symmetry forbids. Where it makes a site's atoms differ, the largest is given. An NQR line leaves out the hyperfine field of that order, which would split it.", "The remaining notes are on the crystal's structure and ground state.", "Nearly all the compounds of At from which the hull is built are copies of like elements' compounds, so a missing competing phase is likelier than usual.", "Spin–orbit coupling, left out unless a result names it, is strong in At. In our r²SCAN tests it raised four astatides' formation energies by 0.2 eV per At atom, lowered KAtF₄'s by as much, and narrowed the astatides' gaps by up to 0.9 eV.", "r²SCAN+rVV10 can give a metal moments that are too large, or that the real one lacks, and can choose the wrong order."], "caution": "The crystal's structure or ground state is in some doubt; see the notes after the results.", "structure": {"cell": {"a": 9.21, "c": 13.007}, "sites": [["Cs", "4i", 0, 0.5, 0.2321], ["K", "1a", 0, 0, 0], ["K", "1d", 0.5, 0.5, 0.5], ["Th", "1b", 0, 0, 0.5], ["Th", "1c", 0.5, 0.5, 0], ["At", "2g", 0, 0, 0.2556], ["At", "2h", 0.5, 0.5, 0.2437], ["At", "4j", 0.2549, 0.2549, 0], ["At", "4k", 0.2435, 0.2435, 0.5]], "relaxed_in": "r²SCAN+rVV10", "starting_structure": "a guess, made by putting other elements into another crystal's structure, with its cell estimated from like compounds, by learned potentials and a fit to DFT's volumes"}, "values": {"sites": {"Cs": {"Vzz_1e21_V_per_m2": 0.13, "asymmetry": 0.25, "isotope": "133Cs", "quadrupole_coupling_size_MHz": 0.011, "highest_NQR_line_MHz": 0.002}, "K1": {"Vzz_1e21_V_per_m2": 0.09, "asymmetry": 0.0, "Vzz_axis": "along c (towards a neighbouring At)", "isotope": "39K", "quadrupole_coupling_size_MHz": 0.128, "highest_NQR_line_MHz": 0.064}, "K2": {"Vzz_1e21_V_per_m2": -0.01}, "Th1": {"Vzz_1e21_V_per_m2": -4.61, "asymmetry": 0.0, "isotope": "229Th", "quadrupole_coupling_size_MHz": 346, "highest_NQR_line_MHz": 104}, "Th2": {"Vzz_1e21_V_per_m2": 8.23, "asymmetry": 0.0, "isotope": "229Th", "quadrupole_coupling_size_MHz": 619, "highest_NQR_line_MHz": 186}, "At1": {"Vzz_1e21_V_per_m2": 16.1, "asymmetry": 0.0}, "At2": {"Vzz_1e21_V_per_m2": 13.8, "asymmetry": 0.0}, "At3": {"Vzz_1e21_V_per_m2": 14.2, "asymmetry": 0.49}, "At4": {"Vzz_1e21_V_per_m2": 17.6, "asymmetry": 0.07}}}, "ground_state": {"method": "r²SCAN+rVV10", "program": "dft", "energy_above_hull_meV_per_atom": 170, "magnetic_order": "ferromagnetic", "kind_of_order_is_decided_in_this_method": false}, "notes_on_the_results": {"notes": ["At Cs, Th1, Th2, At1, At2, At3 and At4, a coarser mesh of k-points may change the gradient by up to a quarter, or by 0.04 × 10²¹ V/m² where it is small.", "We haven't compared a gradient at Th1, Th2, At1, At2, At3 and At4 with measurement, so the known error doesn't cover it.", "At K2 the asymmetry comes out as 0.00, with Vzz along c (towards a neighbouring At), and 39K's coupling and highest NQR line as 0.015 and 0.007 MHz. Only Vzz is given as a value, and it shows only that the gradient is near zero, since in a metal so small a one may be mostly the k-mesh's noise.", "The remaining notes are on the crystal's structure and ground state.", "The crystal's relaxation began in space group Fm-3m with 10 atoms in the primitive cell, and didn't keep that symmetry.", "The magnetic order is undecided, since no other order was obtained on this structure.", "Spin–orbit coupling takes the ground state's density of states at the Fermi level from 0.55 to 0.42 per eV per atom."]}, "run_times": {"this_property": ["r²SCAN+rVV10 single point with electric field gradients, 2 runs (20 atoms, spin-polarised): 2.6 min (245 k-points) and 3.8 min (96 k-points) on 16 vCPUs."]}}